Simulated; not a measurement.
{"defect": "B in place of Si", "passivant": "H", "place": "1.1 Å into the Si from interface 1, Si(001) under Si₄O₅N₂", "stack": "Si₄O₅N₂ on Si(001)", "series": ["H beside B on the Si site of Si in a stack of Si₄O₅N₂ on Si(001), by its depth at interface 1, Si(001) under Si₄O₅N₂"], "model": "The clean cell has 236 atoms and is 11.5 × 11.5 Å in the plane. It repeats 18 Å of Si and 11 Å of amorphous Si₄O₅N₂, with no vacuum. In the plane the Si has r²SCAN's lattice constant (a = 5.444 Å). The film is one small, fully bonded network of about 2.4 g/cm³, which stands in for the glass. The channel's atoms with one, two and three bonds to O or N number 4, 4 and 1 at interface 1, and 4, 5 and 3 at interface 2. The cell is one of 48 networks that were annealed by switching bonds under a model of springs, with six H atoms on chosen sorts of site. The learned potential PET-MAD relaxed the lowest, and r²SCAN chose among eight for a low energy, a clean gap, a small field in the channel and a usual density. The cell was aged until 47 anneals and pushes with PET-MAD proposed nothing that r²SCAN put 0.01 eV lower. r²SCAN then relaxed its atoms and its period. A real interface has many local structures, and this is only one.", "method": "Plane-wave PAW DFT in our DFT code, with waves that fade out about a cutoff of 510 eV and end at 561, the one k-point (¼, ¼, ¼) and 0.01 eV of Gaussian smearing. The meta-GGA r²SCAN and the screened hybrid HSE06 each relaxed all the atoms, at a fixed lattice. The learned potential PET-MAD, which knows no charge, relaxed 100 starts of the bare defect and 88 with the passivant, and proposed their forms. Rough neutral single points, and then the relaxed states' orbitals, suggested which charges could be stable with the Fermi level between about -1.6 and 2.7 eV on HSE06's scale below. No charge past ±4 was tried, nor past ±2 in a cell that differs from the clean one only by an O atom or an added H. r²SCAN relaxed the likeliest forms, and any that were built by rule, with the charge +3, +2, +1, 0 or −1 when bare and +2, +1 or 0 with the passivant. In each charge that the bare defect or the passivated one held, it also relaxed any new form among the lowest two that another learned potential found from those forms and 32 or more distortions. For the bare and the passivated defect that search had two rounds, whose starts and forms are counted together, repeats included. The second had more and other distortions, and handed up to twice as many forms to r²SCAN. HSE06 relaxed the lowest of them, and further starts. Each charge's lowest state was then solved again with a free spin and a search for lower electronic states. A charge counts only if it stays at the defect, and its periodic images are removed by this study's own solution of Komsa and Pasquarello's model for layered dielectrics. The single points are only of the charges that HSE06 holds. So small a cell can't show a shallow level. A layer's band edges are calculated apart, in the same functional on a k-mesh, and lined up by the potential at its inner atoms. They are the bulk material's, and lack a thin layer's confinement, though a monolayer's are those of the lone sheet. A crystal's have r²SCAN's shift from spin–orbit coupling, which nothing else has, and a glass's lie in the tails of its bands. No energy has vibrations or temperature.", "known_errors": "Against 10 measured activation energies of H₂'s reaction with dangling bonds and of the H's loss, with zero-point terms, HSE06 was 0.35 eV off on average (16% of their size). That missed our marks, but beat predicting no change between like cases. The others' mean misses were: HISS 0.36 eV (17%), r²SCAN 0.39 eV (18%). At the Si and Ge of a channel, its barriers counted from H₂ in the gas were on average 0.33 eV too low (21%), and its energies to free an H atom 0.48 eV too high (18%). Some of the measured barriers count from H₂ dissolved in the oxide, which could move that first error by 0.1 eV (6%) either way. Those are all in Si, SiGe, SiC or SiO₂, and no other material's, passivant's or step's energy was checked. r²SCAN's anharmonic X–H stretches were on average 2.6% from 12 measured ones, some of them on free surfaces. That failed our check, as it did no better between like cases than predicting no change. Against 10 measured levels of dangling bonds at Si and SiC under SiO₂, HSE06 was 0.58 eV off on average (28% of the gap). That failed our check, as it did no better between like cases than predicting no change. On Si its +1/0 levels were on average 0.31 eV too low (28%), and its 0/−1 levels 0.13 eV too high (12%). On SiC those of a C adatom over a second-layer C, which may not be the measured centre, were 2.01 eV too high (62%). Against 46 measured levels of main-group defects in bulk crystals, placed in the middle of such stacks' channels, HSE06 gave a value for 43, and was 0.13 eV off on average (7% of the gap). That missed our marks, but beat predicting no change between like cases. Against 24 measured levels of transition metals placed likewise, HSE06 was 0.18 eV off on average (13% of the gap). That passed our check. Against 9 measured levels in insulators, which are less surely assigned, HSE06 gave a value for 7, and was 0.54 eV off on average (8% of the insulator's calculated gap), mostly too low. That missed our marks, but beat predicting no change between like cases. Against 36 measured valence offsets at insulators, HSE06 was 0.73 eV off on average (36% of their size), mostly too low. That missed our marks, but beat predicting no change between like cases. HSE06's isotropic hyperfine couplings were a median of 22% from 9 measured ones. That missed our marks, but beat predicting no change between like cases. A 4×4 k-mesh moved r²SCAN's formation energies of seven defects by up to 0.03 eV (about 1%) in a stack on Si that is 12 Å wide, and a Si vacancy's by 0.18 eV (about 5%) in one of 11 Å. The search for forms had one round unless the method says two, and it can miss a lower one, above all in a glass. After one round, a harder search put some charge over 0.1 eV lower in r²SCAN in 18 of 70 random defects, by 0.55 eV on average (19% of those formation energies) and up to 1.3. After two, a third round did so in 8 of 50 others, by 0.47 eV on average (23% of those formation energies) and up to 1.0. A state with fewer than two unpaired electrons had our DFT code's light search for lower electronic states, and its standard one lowered none of 180 such states. In 139 defects, VASP's r²SCAN levels on the same structures differed by 0.02 eV on average (0.8% of the first layer's HSE06 gap). In 73 cases drawn at random, a wider search from another seed found a passivated form over 0.1 eV lower in r²SCAN for 21, by up to 3.44 eV (74% of its binding energy). In 69 cases, VASP's r²SCAN binding energy on the same structures differed by 0.03 eV on average (0.5%).", "notes": ["The lone interstitial: In HSE06's charge +1 it brings the new bonds Si75–H237 and Si84–H237. In HSE06's charge −1 it brings the new bond Si75–H237.", "With the passivant: In HSE06 these atoms have left their sites in the clean stack, by up to 1.8 Å: in charge +1, B237. The energies and levels of such a charge include that rearrangement.", "With the passivant: At a level outside the gap of Si, one of the two charges would in time give its carrier to those bands. It stays at the defect here, since this thin cell's gap is wider or its own atoms hold it.", "The interstitial H that some binding energies count from isn't at the named place in every charge. In HSE06 its charge −1 lies 7.4 Å into the Si."], "conventions": "Edges, levels and orbitals count from each functional's own valence edge of Si, where that layer comes nearest to the bare defect, though a lone interstitial inside that layer counts from the edge at its own place. A built-in field makes that edge vary with depth, which moves any energy that changes the charge. A binding energy is what it takes to remove the passivant, and a reaction energy is negative where passivation gives energy off. An energy at an edge or at mid-gap has the Fermi level there in Si, and each defect in its lowest held charge. Atoms keep their numbers in the clean stack, added ones follow those, and z runs across the layers. Each near atom is at its periodic image nearest the defect, so a bond may cross the cell's edge. An IAO charge is an atom's charge in our DFT code's intrinsic atomic orbitals.", "band_edges_eV": {"HSE06": {"Si": {"valence": 0.0, "conduction": 1.13}, "amorphous Si₄O₅N₂": {"valence": -2.5, "conduction": 3.51}}, "HISS": {"Si": {"valence": 0.0, "conduction": 1.41}, "amorphous Si₄O₅N₂": {"valence": -2.82, "conduction": 4.04}}, "TASK": {"Si": {"valence": 0.0, "conduction": 1.0}, "amorphous Si₄O₅N₂": {"valence": -2.38, "conduction": 4.25}}, "r²SCAN": {"Si": {"valence": 0.0, "conduction": 0.76}, "amorphous Si₄O₅N₂": {"valence": -2.1, "conduction": 2.94}}, "G₀W₀ from HSE06, in the bulk crystal, on HSE06's scale, with no like correction to the defect's levels": {"known_error": "G₀W₀'s edges aren't shown to be better than the hybrids'. It has no vertex terms or vibrations, its gap of Si is 1.41 eV, or 26% over the 1.12 measured at room temperature, and a start from r²SCAN made seven crystals' gaps 6 to 15% narrower.", "Si": {"valence": -0.55, "conduction": 0.86}}}, "binding_energy_eV": {"against a free H atom": {"with both in charge +1": {"HSE06": 0.4, "HISS": 0.44, "r²SCAN": 0.47}, "with both in charge 0": {"HSE06": 3.45, "HISS": 3.54, "r²SCAN": 3.48}, "at the valence edge": {"HSE06": 2.66, "HISS": 2.58, "r²SCAN": 2.96}, "at mid-gap": {"HSE06": 3.22, "HISS": 3.28, "r²SCAN": 3.33}, "at the conduction edge": {"HSE06": 2.77, "HISS": 2.93, "r²SCAN": 2.95}}, "against interstitial H, as found at one place 5.5 Å into the Si": {"at the valence edge, where HSE06 gives that the charge +1": {"HSE06": 1.1, "r²SCAN": 1.54}, "at mid-gap, where HSE06 gives that the charge +1": {"HSE06": 2.23, "r²SCAN": 2.29}, "at the conduction edge, where HSE06 gives that the charge −1": {"HSE06": 1.75, "r²SCAN": 1.98}}}, "reaction_energy_at_mid-gap_eV": {"exchanging atoms with H₂ molecules": {"HSE06": -0.96, "HISS": -1.02, "r²SCAN": -1.0}}, "effect on the gap of Si": {"bare, it has a deep level in the gap; with the passivant, it is neutral across the gap": ["HSE06", "HISS", "TASK", "r²SCAN"]}, "lowest_held_charges_as_the_Fermi_level_rises_through_that_gap": {"bare": {"HSE06": ["+1", "−1"], "HISS": ["+1", "−1"], "TASK": ["+1", "−1"], "r²SCAN": ["+1", "−1"]}, "passivated": {"HSE06": ["0"], "HISS": ["0"], "TASK": ["0"], "r²SCAN": ["0"]}}, "charge_transition_levels_eV": {"bare": {"+1/0, which are never the lowest together in HSE06": {"HSE06": 0.79, "HISS": 0.96, "TASK": 0.54, "r²SCAN": 0.51}, "+1/−1": {"HSE06": 0.62, "HISS": 0.88, "TASK": 0.34, "r²SCAN": 0.37}, "0/−1, which are never the lowest together in HSE06": {"HSE06": 0.44, "HISS": 0.79, "TASK": 0.13, "r²SCAN": 0.23}}, "passivated": {"+2/+1, which are never the lowest together in HSE06": {"HSE06": 1.74, "HISS": 1.84, "TASK": 1.41, "r²SCAN": 1.46}, "+2/0": {"HSE06": -0.26, "HISS": -0.15, "TASK": -0.75, "r²SCAN": -0.52}, "+1/0, which are never the lowest together in HSE06": {"HSE06": -2.25, "HISS": -2.14, "TASK": -2.9, "r²SCAN": -2.5}}}, "agreement_of_the_functionals": {"spread_of_the_binding_energy_at_mid-gap": "0.11 eV, or 3% of HSE06's binding energy", "all_give_the_reaction_with_the_elements_one_sign": true}, "bare_at_mid-gap_in_HSE06": [{"charge": "+1", "net_spin_moment_mu_B": 0, "atoms": [{"atom": "B237", "bonds_angstrom": {"O224": 1.335, "Si101": 2.078, "Si102": 2.113}, "bond_angles_degrees": [113.5, 120.2, 125.7], "iao_charge": 0.04}], "new_bonds_angstrom": {"Si101–B237": 2.08, "Si102–B237": 2.11, "Si109–H119": 1.67, "O224–B237": 1.33}, "largest_move_of_a_host_atom_angstrom": {"within 5 Å": 0.99, "beyond": 0.09}, "included_correction_for_periodic_images_eV": 0.09}], "passivated_in_HSE06": [{"charge": "+2", "net_spin_moment_mu_B": 0, "atoms": [{"atom": "B237", "bonds_angstrom": {"O224": 1.353, "Si101": 2.081, "Si102": 2.112}, "bond_angles_degrees": [113.2, 118.6, 127.7], "iao_charge": 0.03}, {"atom": "H238", "bonds_angstrom": {"N131": 1.029}, "iao_charge": 0.33}], "new_bonds_angstrom": {"Si101–B237": 2.08, "Si102–B237": 2.11, "Si109–H119": 1.67, "N131–H238": 1.03, "O224–B237": 1.35}, "largest_move_of_a_host_atom_angstrom": {"within 5 Å": 0.99, "beyond": 0.15}, "included_correction_for_periodic_images_eV": 0.37}, {"charge": "+1", "net_spin_moment_mu_B": 1, "atoms": [{"atom": "B237", "bonds_angstrom": {"O224": 1.348, "O223": 1.522, "Si102": 2.062}, "bond_angles_degrees": [100.4, 126.9, 132.5], "iao_charge": 0.33}, {"atom": "H238", "bonds_angstrom": {"Si109": 1.488}, "iao_charge": -0.13}, {"atom": "Si101", "bonds_angstrom": {"Si116": 2.289, "Si92": 2.304, "Si91": 2.321}, "bond_angles_degrees": [99.0, 113.0, 119.2], "iao_charge": -0.08, "iao_charge_in_the_clean_stack": -0.12}], "new_bonds_angstrom": {"Si102–B237": 2.06, "Si109–H238": 1.49, "O223–B237": 1.52, "O224–B237": 1.35}, "largest_move_of_a_host_atom_angstrom": {"within 5 Å": 0.55, "beyond": 0.15}, "hirshfeld_spins": {"Si101": 0.52}, "hyperfine_couplings_MHz": [{"atom": "Si101", "isotope": "Si-29", "isotropic": -287.1, "principal_values": [-421.7, -220.7, -218.7]}, {"atom": "Si89", "isotope": "Si-29", "isotropic": -28.8, "principal_values": [-40.1, -23.6, -22.8]}, {"atom": "Si88", "isotope": "Si-29", "isotropic": -28.8, "principal_values": [-39.6, -23.9, -22.8]}, {"atom": "Si116", "isotope": "Si-29", "isotropic": 21.0, "principal_values": [16.1, 23.0, 23.9]}], "localised_orbitals": [{"eV": 1.06, "spin": "down", "filling": 0.0, "share_on_the_near_atoms": 0.55, "largest_shares": {"Si101": 0.35, "Si91": 0.05}}], "included_correction_for_periodic_images_eV": 0.1}, {"charge": "0", "net_spin_moment_mu_B": 0, "atoms": [{"atom": "B237", "bonds_angstrom": {"O224": 1.344, "Si101": 2.079, "Si102": 2.12}, "bond_angles_degrees": [113.6, 119.5, 125.2], "iao_charge": 0.01}, {"atom": "H238", "bonds_angstrom": {"Si109": 1.518}, "iao_charge": -0.13}], "new_bonds_angstrom": {"Si101–B237": 2.08, "Si102–B237": 2.12, "Si109–H238": 1.52, "O224–B237": 1.34}, "largest_move_of_a_host_atom_angstrom": {"within 5 Å": 0.29, "beyond": 0.07}, "included_correction_for_periodic_images_eV": 0.0, "near_atoms_angstrom": {"B237": [0.03, 1.0, -0.16], "H238": [-0.03, -1.0, 0.16], "O224": [-0.25, 1.45, 1.08], "Si101": [-1.66, 0.83, -1.37], "Si102": [1.95, 0.92, -1.03], "Si109": [0.06, -2.51, 0.03], "Si169": [0.17, 1.82, 2.61], "Si92": [-1.8, -1.11, -2.66], "Si95": [2.01, -0.88, -2.62], "O222": [0.38, -3.03, 1.55], "O231": [-2.1, -1.21, 2.46], "O206": [-0.31, 0.5, 3.51], "Si105": [2.0, -2.82, -1.27], "Si116": [-3.67, 0.51, -0.21], "O223": [1.78, 2.08, 2.54], "Si100": [-1.94, -3.02, -1.18], "N131": [-3.41, 1.03, 1.44], "Si91": [-1.8, 2.82, -2.59], "Si94": [2.07, 2.86, -2.46]}}], "hydrogen's_vibrations_in_r²SCAN": {"charge": "0", "stretches_with_only_that_bond's_atoms_moving_per_cm": [{"bond": "Si109–H238", "length_angstrom": 1.521, "with_H": {"harmonic": 1903, "anharmonic_fundamental": 1789}, "with_D": {"harmonic": 1369, "anharmonic_fundamental": 1310}}], "harmonic_modes_of_its_H_with_all_other_atoms_held_per_cm": [642, 797, 1878], "their_zero_point_energy_eV": {"H": 0.206, "D": 0.145}}, "higher_forms_with_the_passivant": {"charge +2": {"r²SCAN": [{"eV_higher": 0.5, "net_spin_moment_mu_B": 0, "new_bonds_angstrom": {"Si101–H238": 1.64, "Si102–B237": 2.03, "Si109–H119": 1.67, "O224–B237": 1.3, "B237–H238": 1.33}}, {"eV_higher": 1.37, "net_spin_moment_mu_B": 0, "new_bonds_angstrom": {"Si101–B237": 2.07, "Si102–B237": 2.11, "Si109–H119": 1.67, "O206–H238": 0.98, "O224–B237": 1.37}}, {"eV_higher": 1.43, "net_spin_moment_mu_B": 0, "new_bonds_angstrom": {"Si101–B237": 2.07, "Si102–B237": 2.1, "Si109–H119": 1.68, "O223–H238": 0.98, "O224–B237": 1.36}}, {"eV_higher": 1.66, "net_spin_moment_mu_B": 0, "new_bonds_angstrom": {"Si102–B237": 2.05, "Si109–H238": 1.49, "O223–B237": 1.53, "O224–B237": 1.35}}]}, "charge 0": {"r²SCAN": [{"eV_higher": 0.43, "net_spin_moment_mu_B": 0, "new_bonds_angstrom": {"Si101–B237": 2.08, "Si102–B237": 2.13, "Si109–H119": 1.72, "O224–B237": 1.45, "B237–H238": 1.24}}, {"eV_higher": 0.99, "net_spin_moment_mu_B": 0, "new_bonds_angstrom": {"Si101–B237": 2.11, "Si102–B237": 2.16, "Si109–B237": 2.33, "N131–H238": 1.04, "O224–B237": 1.47}}, {"eV_higher": 1.03, "net_spin_moment_mu_B": 0, "new_bonds_angstrom": {"Si100–O222": 1.65, "Si101–B237": 2.08, "Si102–B237": 2.11, "Si109–Si180": 2.44, "Si109–H238": 1.51, "O224–B237": 1.34}, "broken_bonds_angstrom": {"Si100–Si109": 3.15, "Si180–O222": 3.25}}, {"eV_higher": 1.06, "net_spin_moment_mu_B": 0, "new_bonds_angstrom": {"Si101–H238": 1.57, "Si102–B237": 2.15, "Si109–B237": 2.27, "O224–B237": 1.39, "B237–H238": 1.42}}, {"eV_higher": 1.39, "net_spin_moment_mu_B": 0, "new_bonds_angstrom": {"Si101–B237": 2.1, "Si102–B237": 2.13, "Si109–B237": 2.27, "O224–B237": 1.65, "O224–H238": 1.02}}, {"eV_higher": 1.65, "net_spin_moment_mu_B": 0, "new_bonds_angstrom": {"Si101–B237": 2.11, "Si102–B237": 2.17, "N136–H238": 1.03, "O224–B237": 1.43}}, {"eV_higher": 2.01, "net_spin_moment_mu_B": 0, "new_bonds_angstrom": {"Si101–B237": 2.1, "Si102–B237": 2.15, "Si109–B237": 2.33, "O222–H238": 0.97, "O224–B237": 1.42}}, {"eV_higher": 2.32, "net_spin_moment_mu_B": 0, "new_bonds_angstrom": {"Si101–B237": 2.11, "Si102–B237": 2.16, "Si109–B237": 2.3, "O223–H238": 0.98, "O224–B237": 1.46}}, {"eV_higher": 3.01, "net_spin_moment_mu_B": 0, "new_bonds_angstrom": {"Si102–B237": 2.06, "Si109–H238": 1.48, "O223–B237": 1.56, "O224–B237": 1.35}}]}}, "run_times": ["r²SCAN relaxation in our DFT code, 33 runs (236 to 237 atoms): 60 to 641 s each on 16 vCPUs (AMD EPYC, AMD EPYC 9755, AMD EPYC 9R45, Intel Xeon, Intel Xeon 6975P-C).", "search of the defect's forms with the learned potential PET-MAD, 6 runs (236 to 237 atoms): 259 to 590 s each on 16 vCPUs (AMD EPYC, Intel Xeon).", "r²SCAN single point with a search for lower states in our DFT code, 4 runs (236 to 237 atoms): 93 to 255 s each on 16 vCPUs (AMD EPYC, Intel Xeon).", "r²SCAN rough single points on the proposed forms in our DFT code, 21 runs (236 to 237 atoms): 59 to 181 s each on 16 vCPUs (AMD EPYC, AMD EPYC 9755, Intel Xeon, Intel Xeon 6975P-C).", "r²SCAN relaxation in our DFT code, 54 runs (236 to 237 atoms): 10 to 29 s each on one H100.", "relaxations with a learned potential, and not DFT, 17 runs (236 to 237 atoms): 4 to 14 s each on one shared H100.", "r²SCAN single point with a search for lower states in our DFT code, 7 runs (236 to 237 atoms): 11 to 16 s each on one H100.", "HSE06 relaxation in our DFT code, 4 runs (236 to 237 atoms): 244 to 1,183 s each on 16 vCPUs (AMD EPYC, Intel Xeon).", "HSE06 single point with a search for lower states in our DFT code (236 atoms): 29 s on one H200.", "HSE06 relaxation in our DFT code, 6 runs (236 to 237 atoms): 15 to 26 s each on one H100.", "HSE06 single point with a search for lower states in our DFT code, 6 runs (236 to 237 atoms): 30 to 37 s each on one H100.", "HISS single point with a search for lower states in our DFT code, 6 runs (236 to 237 atoms): 44 to 60 s each on one H100.", "HISS single point with a search for lower states in our DFT code (236 atoms): 48 s on one H200.", "TASK single point with a search for lower states in our DFT code, 6 runs (236 to 237 atoms): 11 to 18 s each on one H100.", "TASK single point with a search for lower states in our DFT code (236 atoms): 90 s on 16 vCPUs (AMD EPYC).", "r²SCAN displacements of hydrogen in our DFT code (237 atoms): 492 s on 16 vCPUs (AMD EPYC 9755).", "HSE06 single point with a search for lower states in our DFT code, 3 runs (237 atoms): 713 to 1,080 s each on 32 vCPUs (Intel Xeon)."]}